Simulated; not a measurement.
{"formula": "BiScGeO5", "space_group": "C2/c", "property": "refractive index and optical absorption", "method": {"name": "r²SCAN with spin–orbit coupling, by independent particles, with the shift that would give HSE06's gap without the coupling, and without excitons, local fields or phonons", "program": "dft", "known_error": "In our tests it missed 15 measured gaps of compounds of Tl, Pb or Bi by 0.4 eV on average, mostly too low, and eight refractive indices were 4% too high."}, "notes": ["Each transition is smeared by 0.1 eV, which limits how well an onset is placed.", "The remaining notes are on the crystal's structure and ground state.", "With spin–orbit coupling a gap in r²SCAN is usually too narrow, so it needn't be nearer the real one than the gap without."], "values": {"refractive_index_at_long_wavelengths": 2.14, "electronic_permittivity": 4.59, "refractive_index_at_589_nm": 2.22, "refractive_index_at_589_nm_by_polarisation": {"at 21° from a": 2.19, "along b": 2.24, "at 44° from c": 2.24}, "birefringence_at_long_wavelengths": 0.046, "birefringence_at_589_nm": 0.044, "abbe_number": 19, "onset_of_direct_absorption_at_1_per_μm_eV": 3.66, "onset_above_band_gap_eV": 0.26, "onset_of_direct_absorption_at_10_per_μm_eV": 3.98, "direct_absorption_at_589_nm_per_μm": 0, "efficiency_of_an_ideal_solar_cell_0.5_μm_thick_by_direct_absorption_percent": 0.8}, "structure": {"cell": {"a": 6.782, "b": 9.341, "c": 7.259, "beta": 112.68}, "sites": [["Bi", "4e", 0, 0.3145, 0.25], ["Sc", "4a", 0, 0, 0], ["Ge", "4e", 0, 0.6749, 0.25], ["O", "4e", 0, 0.0904, 0.25], ["O", "8f", 0.1152, 0.2146, 0.6173], ["O", "8f", 0.1839, 0.4321, 0.9323]], "relaxed_in": "r²SCAN", "starting_structure": "a calculated one from the Alexandria database"}, "ground_state": {"method": "r²SCAN", "program": "dft", "energy_above_hull_meV_per_atom": 45, "magnetic_order": "none"}, "notes_on_the_results": {"notes": ["Every transition is moved up by 0.75 eV, which without the coupling would make the least direct gap 3.83 eV, as in HSE06. The coupling narrows r²SCAN's least direct gap by 0.36 eV, to 2.72 eV, which the shift makes 3.47 eV. It narrows r²SCAN's band gap by 0.35 eV, and the same change turns the 3.75 eV in HSE06 into 3.40 eV.", "Some polarisation reaches 1 per μm at 3.53 eV, and at 3.83 eV all of them do, a spread of 0.31 eV. The first polarisation lies along b and the last nearly perpendicular to the ab plane, 90° apart.", "Up to 10 eV, the mean ε₂, smoothed, has peaks of 3.6 at 4.9 eV and 5.6 at 6.9 eV.", "Without the coupling, by the same functional and shift, absorption would reach 1 per μm at 4.08 eV, which is 0.33 eV above its band gap of 3.75 eV; the spread between polarisations would be 0.33 eV; the index at 589 nm would be 2.17; the Abbe number would be 24.2; a film's efficiency would be 0.1%.", "The remaining notes are on the crystal's structure and ground state.", "Without spin–orbit coupling, a wide gap in r²SCAN of an oxide of Bi is typically within about 10% of the measured edge of absorption."]}, "run_times": {"this_property": ["r²SCAN single point (16 atoms, 48 k-points): 9 s on 4 vCPUs (AMD EPYC).", "HSE06 single point with band energies (16 atoms, 24 k-points, bands at 4 k-points): 22 s on 16 vCPUs (AMD EPYC).", "r²SCAN+SOC single point with band energies (16 atoms, 48 k-points, with a search for the band edges over many further k-points): 12 s on 16 vCPUs (AMD EPYC).", "r²SCAN+SOC single point with independent-particle optics (16 atoms, 63 k-points, 1,701-point k-mesh for the optics, 114 empty bands): 23 min on 32 vCPUs (AMD EPYC).", "r²SCAN single point with independent-particle optics (16 atoms, 63 k-points, 1,701-point k-mesh for the optics, 57 empty bands): 1.7 min on 16 vCPUs (AMD EPYC).", "r²SCAN single point with independent-particle optics (16 atoms, 84 k-points, 57 empty bands): 8.0 min on 4 vCPUs (AMD EPYC).", "Together these used 13 vCPU-hours."]}}